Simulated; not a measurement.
{"formula": "LaAl3", "space_group": "Cmcm", "property": "plasma frequency and Fermi velocity", "method": {"name": "r²SCAN", "program": "The DFT code and BoltzTraP2 26.3.1", "known_error": "In our tests on 28 metals, its plasma frequencies missed the measured ones by 13% in the median and were mostly too high, most of all in the magnets Fe and FeSn, at 1.7 and 2.6 times the measured."}, "notes": ["BoltzTraP2 interpolated the bands from 3864 irreducible k-points. The sums over the Fermi surface are at 300 K, without spin–orbit coupling. The plasma frequency is Drude's, unscreened. All electrons are taken to have one mean free path λ, which isn't calculated. Correlations that make electrons heavier are left out."], "caution": "The crystal's structure or ground state is in some doubt; see the notes after the results.", "structure": {"cell": {"a": 4.371, "b": 18.733, "c": 4.424}, "sites": [["La", "4c", 0, 0.1061, 0.25], ["Al", "4c", 0, 0.331, 0.25], ["Al", "4c", 0, 0.4675, 0.25], ["Al", "4c", 0, 0.7493, 0.25]], "relaxed_in": "r²SCAN", "starting_structure": "a calculated one from the Open Quantum Materials Database"}, "values": {"plasma_frequency_eV": 2.39, "rms_fermi_velocity_1e5_m_per_s": 4.83, "resistivity_times_mean_free_path_1e-16_ohm_m2": 44.2, "lowest_plasma_frequency_eV": 2.06, "highest_plasma_frequency_eV": 2.66, "resistivity_times_mean_free_path_along_best_axis_1e-16_ohm_m2": 36.0, "resistivity_times_mean_free_path_along_worst_axis_1e-16_ohm_m2": 59.6}, "ground_state": {"method": "r²SCAN", "program": "dft", "energy_above_hull_meV_per_atom": 9, "magnetic_order": "none"}, "notes_on_the_results": {"notes": ["The plasma frequency is 2.66 eV along a, 2.42 along c and 2.06 along b, with a root mean square of 2.39. On their own k-mesh, these sums have 0.21 states per eV and atom at the Fermi level.", "The resistivity times λ is 36.0 × 10⁻¹⁶ Ω m² along a, 43.1 along c and 59.6 along b, with a harmonic mean of 44.2.", "The remaining notes are on the crystal's structure and ground state.", "The crystal lies 9 meV per atom above another structure of this formula, one from the Materials Project in space group P6_3/mmc."]}, "run_times": {"this_property": ["r²SCAN single point with band energies (8 atoms, 270 k-points, bands at 85 k-points): 17 s on 4 vCPUs (AMD EPYC).", "r²SCAN single point with band energies, 9 runs (8 atoms, 270 k-points): from 7 s (bands at 216 k-points) to 22 s (bands at 1,932 k-points) on 16 vCPUs (AMD EPYC), summing to 1.8 min.", "BoltzTraP2, band interpolation and Boltzmann transport, 4 runs (8 atoms, 5 bands): from 3 s (85 irreducible k-points) to 13 s (1,368 irreducible k-points) on 4 vCPUs (AMD EPYC), summing to 25 s.", "BoltzTraP2, band interpolation and Boltzmann transport (8 atoms, 5 bands, 3,864 irreducible k-points): 39 s on 32 vCPUs (AMD EPYC).", "Together these used 53 vCPU-minutes."]}}